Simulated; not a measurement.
{"formula": "RaYCuFeO5", "space_group": "P4mm", "property": "electric field gradients and quadrupole couplings", "method": {"name": "r²SCAN+U (U = 3 eV on Cu and 2.5 eV on Fe)", "program": "dft", "known_error": "In our tests on 74 crystals, none a known magnet or with a U, 83 quadrupole couplings lay typically 10% from the measured ones, but small ones can be far off, and in four salts with nearly degenerate d orbitals Fe's Mössbauer splittings were mostly 1.6 to 3 times too large."}, "notes": ["The gradients are for atoms at rest. Vzz is the tensor's principal value of largest size. A coupling is the size of eQVzz/h, for the isotope's tabulated quadrupole moment Q (Stone, IAEA, INDC(NDS)-0833, 2021). A site's number counts its element's sites in the structure's order.", "We haven't compared a gradient at Ra with measurement, so the known error doesn't cover it.", "The gradients are those of the magnetic state, whose order, uneven filling of the orbitals or slight distortion can give a site a gradient or an asymmetry that the structure's symmetry forbids. Where it makes a site's atoms differ, the largest is given. An NQR line leaves out the hyperfine field of that order, which would split it.", "The values leave out spin–orbit coupling.", "The remaining notes are on the crystal's structure and ground state.", "One compound that might be among its lowest competing phases, Ra₁₄Y₇Cu₂₀O₄₂ (structure by analogy, space group P1, with 83 atoms in its primitive cell), went uncalculated, so the energy above the hull may be too low.", "Nearly all the compounds of Ra from which the hull is built are copies of like elements' compounds, so a missing competing phase is likelier than usual.", "In our tests on ten oxides and oxychlorides of divalent Cu, the gap in r²SCAN with a U missed measured ones by 0.4 eV on average, and was from 1.0 too narrow to 0.4 too wide.", "r²SCAN+U can choose the wrong magnetic order, or give one to a crystal that really has none.", "Where Cu is beyond divalent, the gap and the moments can be false: r²SCAN with a U gave both to LaCuO₃, whose films are paramagnetic metals (Wang et al., arXiv:2504.07369, 2025)."], "caution": "The crystal's structure or ground state is in some doubt; see the notes after the results.", "structure": {"cell": {"a": 3.884, "c": 7.931}, "sites": [["Ra", "1a", 0, 0, 0], ["Y", "1a", 0, 0, 0.4708], ["Cu", "1b", 0.5, 0.5, 0.266], ["Fe", "1b", 0.5, 0.5, 0.7089], ["O", "1b", 0.5, 0.5, 0.942], ["O", "2c", 0.5, 0, 0.2885], ["O", "2c", 0.5, 0, 0.6433]], "relaxed_in": "r²SCAN+U (U = 3 eV on Cu and 2.5 eV on Fe)", "starting_structure": "a guess, made by putting other elements into another crystal's structure, with its cell estimated from like compounds, by learned potentials and a fit to DFT's volumes"}, "values": {"sites": {"Ra": {"Vzz_1e21_V_per_m2": 21.6, "asymmetry": 0.0}, "Y": {"Vzz_1e21_V_per_m2": -1.03, "asymmetry": 0.0}, "Cu": {"Vzz_1e21_V_per_m2": -7.64, "asymmetry": 0.0, "Vzz_axis": "along c", "isotope": "63Cu", "quadrupole_coupling_size_MHz": 40.7, "highest_NQR_line_MHz": 20.3}, "Fe": {"Vzz_1e21_V_per_m2": -0.76, "asymmetry": 0.0}, "O1": {"Vzz_1e21_V_per_m2": 4.5, "asymmetry": 0.0, "isotope": "17O", "quadrupole_coupling_size_MHz": 2.79, "highest_NQR_line_MHz": 0.836}, "O2": {"Vzz_1e21_V_per_m2": 10.4, "asymmetry": 0.22, "isotope": "17O", "quadrupole_coupling_size_MHz": 6.42, "highest_NQR_line_MHz": 1.91}, "O3": {"Vzz_1e21_V_per_m2": 5.45, "asymmetry": 0.55, "isotope": "17O", "quadrupole_coupling_size_MHz": 3.37, "highest_NQR_line_MHz": 0.962}}}, "ground_state": {"method": "r²SCAN+U", "program": "dft", "energy_above_hull_meV_per_atom": 0, "magnetic_order": "antiferromagnetic"}, "notes_on_the_results": {"notes": ["By Löwdin's projections, Cu's d orbitals hold 9.33 electrons, and dxy + dx²−y² − (dxz + dyz)/2 − dz² is −0.54, with z along the axis of Vzz. These counts move charge from anions to cations, so they compare only between sites with like neighbours, and to about 0.03 electron. A positive imbalance makes Vzz more positive, but uneven p orbitals, which aren't counted, often outweigh it.", "The remaining notes are on the crystal's structure and ground state.", "The electrons with a U may settle in several states, and this is the lowest that a search found in this cell."]}, "run_times": {"this_property": ["r²SCAN+U single point with electric field gradients (18 atoms, 147 k-points, spin-polarised): 98 s on 4 vCPUs (Intel Xeon).", "r²SCAN+U single point (18 atoms, 147 k-points, spin-polarised): 2.1 min on 4 vCPUs (Intel Xeon).", "Together these used 15 vCPU-minutes."]}}